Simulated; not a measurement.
{"formula": "Ca3Al3NbSi2O14", "space_group": "P321", "property": "Seebeck coefficient against doping and temperature", "of": {"carriers": "electrons"}, "method": {"name": "Boltzmann equation at a constant relaxation time, on r²SCAN's bands with spin–orbit coupling", "program": "The DFT code and BoltzTraP2 26.3.1"}, "notes": ["BoltzTraP2 interpolated the bands from 59 k-points that symmetry leaves distinct, and misses further points near the edges by about 3 meV.", "Each mass is that of one parabolic band with as many electrons and the same conductivity or Seebeck coefficient.", "While one sign of carrier conducts, the coefficient depends on how the relaxation time changes with energy, and not on its length. The second set of values has scattering in proportion to the density of states, which in doped crystals missed measurements by more, nearly always falling short, and sometimes had the wrong sign.", "Doping only moves the Fermi level in the static crystal's bands, which is crude at 10²¹ per cm³. Phonon drag and polarons are left out, and whether the crystal can be so doped or so heated isn't calculated.", "The remaining notes are on the crystal's structure and ground state.", "In a wide-gap oxide of Ti, V, Nb, Ta, Mo or W, the gap in r²SCAN is typically 0 to 15% below the measured edge of absorption, by our tests."], "caution": "Some of these results are doubtful; see the notes after them.", "structure": {"cell": {"a": 8.011, "c": 4.911}, "sites": [["Ca", "3e", 0.4232, 0, 0], ["Al", "3f", 0.7435, 0, 0.5], ["Nb", "1a", 0, 0, 0], ["Si", "2d", "1/3", "2/3", 0.4558], ["O", "2d", "1/3", "2/3", 0.7812], ["O", "6g", 0.0905, 0.2269, 0.7579], ["O", "6g", 0.155, 0.6835, 0.3197]], "relaxed_in": "r²SCAN", "starting_structure": "a calculated one from the Materials Cloud three-dimensional crystals database, as copied in the data set Massive Atomic Diversity"}, "values": {"net_doping_per_cm3": [1e+18, 1e+19, 1e+20, 1e+21], "seebeck_coefficient_microvolt_per_K": {"300 K": [-736, -537, -339, -146], "600 K": [-782, -584, -385, -184], "900 K": [-802, -604, -405, -204]}, "seebeck_coefficient_with_scattering_by_density_of_states_microvolt_per_K": {"300 K": [-702, -504, -307, -120], "600 K": [-762, -564, -365, -166], "900 K": [-790, -591, -393, -192]}, "seebeck_coefficient_by_axis_microvolt_per_K": {"a": {"300 K": [-664, -466, -269, -92], "600 K": [-754, -555, -358, -168], "900 K": [-799, -601, -402, -208]}, "c": {"300 K": [-738, -539, -341, -147], "600 K": [-783, -585, -386, -185], "900 K": [-803, -604, -405, -204]}}, "conductivity_over_relaxation_time_1e18_per_ohm_m_s": {"300 K": [0.0069, 0.069, 0.68, 6.2], "600 K": [0.0048, 0.048, 0.48, 4.3], "900 K": [0.0034, 0.034, 0.34, 3.1]}, "conductivity_over_relaxation_time_by_axis_1e18_per_ohm_m_s": {"a": {"300 K": [0.00029, 0.0029, 0.027, 0.16], "600 K": [0.00013, 0.0013, 0.013, 0.11], "900 K": [8.8e-05, 0.00088, 0.0087, 0.077]}, "c": {"300 K": [0.02, 0.2, 2.0, 18], "600 K": [0.014, 0.14, 1.4, 13], "900 K": [0.01, 0.1, 1.0, 9.2]}}, "fermi_level_above_the_conduction_band_bottom_eV": {"300 K": [-0.16, -0.1, -0.04, 0.03], "600 K": [-0.38, -0.26, -0.14, -0.01], "900 K": [-0.62, -0.44, -0.26, -0.07]}, "conductivity_mass_in_electron_masses": {"300 K": [4.1, 4.1, 4.1, 4.6], "600 K": [5.9, 5.9, 5.9, 6.5], "900 K": [8.2, 8.2, 8.3, 9.1]}, "seebeck_mass_in_electron_masses": {"300 K": [6.5, 6.5, 6.5, 5.9], "600 K": [4.7, 4.7, 4.6, 4.2], "900 K": [3.6, 3.6, 3.6, 3.3]}, "highest_power_factor_over_relaxation_time_1e10_W_per_m_K2_s": {"300 K": 14, "600 K": 15, "900 K": 13}, "doping_at_that_power_factor_per_cm3": {"300 K": 7e+20, "600 K": 9e+20, "900 K": 1e+21}, "seebeck_coefficient_at_that_power_factor_microvolt_per_K": {"300 K": -177, "600 K": -195, "900 K": -204}, "gap_of_these_bands_eV": 4.46}, "ground_state": {"method": "r²SCAN", "program": "dft", "energy_above_hull_meV_per_atom": 17, "magnetic_order": "none"}, "notes_on_the_results": {"notes": ["The bands have a gap of 4.46 eV, against a gap of 4.47 eV without spin–orbit coupling.", "Within 0.3 eV of their bottom, the conduction bands have minima at Γ (one valley), at H (one valley, 0.06 eV higher) and at H (one valley, 0.15 eV higher). Valleys with a barrier of under 15 meV between them count as one.", "The values without an axis are for grains of all orientations side by side. It can conduct under 5% as well in the plane of a and b as it does at best, so the coefficient there is of little use.", "The highest power factor is sought among the dopings of 10¹⁷ to 10²¹ per cm³ that give the coefficient the carriers' own sign, and leave the Fermi level within 0.5 eV of the gap. At 900 K it is still rising at one of those limits."], "on_the_method": {"known_error": "In our only tests with gaps over 1 eV in r²SCAN, on three oxides and TiCoSb, whose gaps reach 2.2 eV, it fell short of all 14 measured coefficients, typically by a third."}}, "run_times": {"this_property": ["r²SCAN+SOC single point with band energies, 2 runs (23 atoms, 36 k-points): 33 s (bands at 27 k-points) and 73 s (bands at 68 k-points) on 16 vCPUs (AMD EPYC).", "BoltzTraP2, band interpolation and Boltzmann transport (23 atoms, 32 bands, 59 irreducible k-points): 6 s on 4 vCPUs (Intel Xeon).", "BoltzTraP2, band interpolation and search for valleys (23 atoms, 32 bands, 59 irreducible k-points): 2 s on 4 vCPUs (Intel Xeon).", "Together these used 29 vCPU-minutes."]}}